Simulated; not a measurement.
{"formula": "Rb2LiNbS4", "space_group": "P-1", "property": "surface energy and band edges", "of": {"face": "(1 0 0)", "termination": "S, with S at 0.10 Å and Rb at 1.00 Å beneath it as cut"}, "method": {"name": "r²SCAN+rVV10 on a slab", "program": "dft"}, "notes": ["The slab is bare and stoichiometric. A learned potential (PET-OMat) chose its cut and starting positions, from which r²SCAN+rVV10 relaxed it.", "The remaining notes are on the crystal's structure and ground state.", "The gap in r²SCAN+rVV10 is typically 20 to 30% too narrow, by our tests."], "caution": "Some of these results are doubtful; see the notes after them.", "values": {"surface_energy_J_per_m2": null, "ionisation_energy_eV": null, "electron_affinity_eV": null}, "structure": {"cell": {"a": 7.022, "b": 11.386, "c": 11.812, "alpha": 71.78, "beta": 87.56, "gamma": 83.17}, "sites": [["Rb", "2i", 0.1748, 0.0967, 0.2535], ["Rb", "2i", 0.2357, 0.6284, 0.7212], ["Rb", "2i", 0.2516, 0.651, 0.3473], ["Rb", "2i", 0.2515, 0.1559, 0.8563], ["Li", "2i", 0.2784, 0.4779, 0.0702], ["Li", "2i", 0.3285, 0.9896, 0.5863], ["Nb", "2i", 0.2761, 0.2745, 0.4864], ["Nb", "2i", 0.2856, 0.7702, 0.9871], ["S", "2i", 0.0308, 0.6628, 0.992], ["S", "2i", 0.0453, 0.1438, 0.5354], ["S", "2i", 0.2313, 0.8984, 0.1008], ["S", "2i", 0.2471, 0.4045, 0.5986], ["S", "2i", 0.2592, 0.379, 0.288], ["S", "2i", 0.3402, 0.8828, 0.7948], ["S", "2i", 0.4409, 0.8527, 0.4672], ["S", "2i", 0.4644, 0.3765, 0.9335]], "relaxed_in": "r²SCAN+rVV10", "starting_structure": "a measured one from the Crystallography Open Database", "slab": {"atoms": 64, "thickness_A": 13.9, "surface_cell": {"a": 11.39, "b": 11.81, "gamma": 71.8}}}, "ground_state": {"method": "r²SCAN+rVV10", "program": "dft", "energy_above_hull_meV_per_atom": 0, "magnetic_order": "none"}, "notes_on_the_results": {"notes": ["More than 3.5 Å below the face, neighbouring atoms move 0.5 Å against each other as the slab relaxes, so it may no longer be a piece of this crystal. So its figures are unreliable, and none is given as a value.", "The cut breaks 14.1 Rb–S (3.49 to 3.77 Å) bonds per nm², besides 1.6 Li–S (3.09 Å) contacts, for the two new faces together."], "on_the_method": {"known_error": "None applies, since it gives no value."}}, "run_times": {"this_property": ["The learned potential PET-OMat, first guess at the structure, which DFT may not use (32 atoms): 18 s on 4 vCPUs (AMD EPYC).", "The learned potential PET-OMat, screening and relaxations of candidate slabs, 3 runs (at most 128 atoms): from 81 s (1 face) to 18 min (19 faces) on 16 vCPUs, summing to 21 min.", "r²SCAN+rVV10 relaxation in a fixed cell, 7 runs (cell with vacuum): from 20 s (32 atoms, 6 k-points, 5 steps) to 1.8 min (64 atoms, 6 k-points, 7 steps) on 16 vCPUs (Intel Xeon), summing to 6.4 min.", "r²SCAN+rVV10 single point, 16 runs: from 12 s (32 atoms, 6 k-points, cell with vacuum) to 8.8 min (128 atoms, 20 k-points, cell with vacuum) on 16 vCPUs (Intel Xeon), summing to 19 min.", "r²SCAN+rVV10 single point with band energies, 5 runs: from 12 s (32 atoms, 12 k-points, bands at 1 k-point) to 1.9 min (64 atoms, 6 k-points, bands at 17 k-points, cell with vacuum) on 16 vCPUs (Intel Xeon), summing to 5.3 min.", "HSE06 single point (32 atoms, 8 k-points): 26 s on 32 vCPUs (Intel Xeon).", "HSE06 single point (32 atoms, 4 k-points, cell with vacuum): 53 s on 16 vCPUs (Intel Xeon).", "Together these used 14 vCPU-hours.", "These runs were for 5 cuts of its faces together."]}}